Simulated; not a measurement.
{"formula": "HfZrO4", "space_group": "P2_1", "property": "a dopant's or impurity's charge states, levels and formation energy", "of": {"defect": "interstitial Ta"}, "series": ["Guests between the atoms in HfZrO4 (P2_1)", "Ta between the atoms in different crystals"], "results": {"r²SCAN": {"method": {"name": "r²SCAN supercell at one k-point, searched from several starting structures in PBEsol, corrected for its size, and set against HSE06's band edges", "program": "VASP 6.6.1 for the supercells and the alignment of the band edges, and our DFT code for the host's permittivities, gap in HSE06 and competing phases, with our own scripts for the search, the relaxations and the size correction", "known_error": "As it's run here, against 10 measured levels of interstitials (all in Si or Ge), this method was 0.08 eV off on average, or 7% of the gap (18% at worst), where guessing mid-gap is 27% off. Any that it didn't find in the gap (2) count as at its edge. That passed our mark. As it's run here, against 33 measured levels of 4d and 5d metals on a site (21 in Si or Ge), this method was 0.18 eV off on average, or 14% of the gap (35% at worst), and mostly too high, where guessing mid-gap is 26% off. Any that it didn't find in the gap (5) count as at its edge. That passed our mark. The tests of the method as it's run here weren't blind: the calculation, and our rules for which values count, were refined after results on those cases had been seen, though nothing was fitted to them. Formation energies were checked only for 8 interstitial 3d metals in Si, and were 0.43 eV (16%) from measured ones on average, and mostly too low.", "formation_energies": "They are VASP's, and aren't shifted to our DFT code's, since no repeat in that code gave one. Only one of the host's elements is set by our DFT code's formation energy of the host. VASP's PAW files here are lighter, and on 247 binary compounds such files' formation energies differed from our DFT code's by 2% on average, but by up to 0.6 eV an ion in oxides."}, "values": {"stable_charges": null, "transition_levels": null, "formation_energy_with_fermi_level_at_valence_band_top_eV": null, "formation_energy_with_fermi_level_in_mid_gap_eV": null}}, "HSE06": {"method": {"name": "HSE06 supercell at one k-point, with the atoms relaxed from where r²SCAN left them after a search in PBEsol, and corrected for its size", "program": "Our DFT code, after the semilocal runs in VASP 6.6.1, with our own scripts for the search, the relaxations and the size correction", "known_error": "As it's run here, against 9 measured levels of interstitials (all in Si or Ge), this method was 0.13 eV off on average, or 12% of the gap (28% at worst), where guessing mid-gap is 26% off. Any that it didn't find in the gap (2) count as at its edge. That missed our pass mark, since it lacked over a fifth of the levels. It gave no value for 1 more. As it's run here, against 33 measured levels of 4d and 5d metals on a site (21 in Si or Ge), this method was 0.12 eV off on average, or 10% of the gap (32% at worst), and mostly too high, where guessing mid-gap is 26% off. Any that it didn't find in the gap (6) count as at its edge. That passed our mark. The tests of the method as it's run here weren't blind: the calculation, and our rules for which values count, were refined after results on those cases had been seen, though nothing was fitted to them."}, "values": {"stable_charges": null, "transition_levels": null}}, "DD-RSH-CAM": {"method": {"name": "DD-RSH-CAM supercell at one k-point, with the atoms relaxed from where r²SCAN left them after a search in PBEsol, and corrected for its size", "program": "Our DFT code, after the semilocal runs in VASP 6.6.1, with our own scripts for the search, the relaxations and the size correction", "known_error": "As it's run here, against 9 measured levels of interstitials (all in Si or Ge), this method was 0.23 eV off on average, or 20% of the gap (54% at worst), and mostly too high, where guessing mid-gap is 26% off. Any that it didn't find in the gap (2) count as at its edge. That missed our pass mark, since it lacked over a fifth of the levels. It gave no value for 1 more. As it's run here, against 31 measured levels of 4d and 5d metals on a site (21 in Si or Ge), this method was 0.17 eV off on average, or 13% of the gap (32% at worst), and mostly too high, where guessing mid-gap is 25% off. Any that it didn't find in the gap (6) count as at its edge. That passed our mark. It gave no value for 2 more. The tests of the method as it's run here weren't blind: the calculation, and our rules for which values count, were refined after results on those cases had been seen, though nothing was fitted to them."}, "values": {"stable_charges": null, "transition_levels": null}}}, "agreement": "No functional gave this defect settled charges or levels, so there are none to compare.", "explaining_quantities": {"about": "These are for the first supercell, and the charges that came out stable, except those whose energy is only an estimate. Each functional relaxes from the last one's structure, and stops once it's predicted to gain under 8 meV more (16 in r²SCAN, after its first step), so distances may be a few hundredths of an Å off its own minimum, or still the last one's. One k-point can split bonds that should be equal, by as much as 6% for a soft centre in a narrow gap, and so a splitting of that size doesn't show a real distortion. A guest's move off its site may be false too. Orbitals are Kohn–Sham ones at the supercell's one k-point, which misses the band edges, and count from that functional's own valence-band top with no correction for the cell's charge, so they aren't transition levels. The nearest atoms needn't all be bonded.", "host_band_edges_on_r²SCAN's_structure_with_the_mean_potentials_aligned": {"r²SCAN": {"valence_band_top_eV": 0.0, "conduction_band_bottom_eV": 4.57}, "HSE06": {"valence_band_top_eV": -0.73, "conduction_band_bottom_eV": 4.98}}, "r²SCAN": {"moments_and_shares": "within VASP's atomic spheres", "by_charge": {"+5": {"is_settled": false, "nearest_atoms_Å": {"O": [1.9, 1.91, 1.92, 2.0, 2.01, 2.03]}, "largest_move_of_a_host_atom_Å": 1.13, "the_cell's_moment_μB": 0, "highest_filled_orbital": {"eV": -0.05, "percent_on_the_guest": 0}, "lowest_empty_orbital": {"eV": 3.94, "percent_on_the_guest": 47}}, "+4": {"is_settled": false, "nearest_atoms_Å": {"O": [1.92, 1.99, 2.0, 2.02, 2.03, 2.04]}, "largest_move_of_a_host_atom_Å": 0.83, "the_cell's_moment_μB": 1, "moment_on_the_guest_μB": 0.42, "highest_filled_orbital": {"eV": 2.34, "percent_on_the_guest": 43}, "lowest_empty_orbital": {"eV": 3.69, "percent_on_the_guest": 45}}, "+1": {"is_settled": false, "nearest_atoms_Å": {"O": [2.09, 2.13, 2.18, 2.21, 2.22, 2.32, 2.37, 2.59]}, "largest_move_of_a_host_atom_Å": 0.68, "the_cell's_moment_μB": 0, "highest_filled_orbital": {"eV": 2.48, "percent_on_the_guest": 45}, "lowest_empty_orbital": {"eV": 4.4, "percent_on_the_guest": 5}}}}, "HSE06": {"moments_and_shares": "Hirshfeld's and Voronoi's, in our DFT code", "by_charge": {"+5": {"is_settled": false, "nearest_atoms_Å": {"O": [1.9, 1.9, 1.92, 2.0, 2.0, 2.02]}, "largest_move_of_a_host_atom_Å": 1.09, "the_cell's_moment_μB": 0, "highest_filled_orbital": {"eV": -0.06, "percent_on_the_guest": 0}, "lowest_empty_orbital": {"eV": 5.03, "percent_on_the_guest": 33}}, "+4": {"is_settled": false, "nearest_atoms_Å": {"O": [1.92, 1.99, 2.0, 2.01, 2.02, 2.02]}, "largest_move_of_a_host_atom_Å": 0.83, "the_cell's_moment_μB": 1, "moment_on_the_guest_μB": 0.45, "highest_filled_orbital": {"eV": 2.79, "percent_on_the_guest": 36}, "lowest_empty_orbital": {"eV": 4.87, "percent_on_the_guest": 33}}, "+1": {"is_settled": false, "nearest_atoms_Å": {"O": [2.08, 2.12, 2.17, 2.2, 2.21, 2.31, 2.36, 2.58]}, "largest_move_of_a_host_atom_Å": 0.65, "the_cell's_moment_μB": 0, "highest_filled_orbital": {"eV": 3.06, "percent_on_the_guest": 37}, "lowest_empty_orbital": {"eV": 5.56, "percent_on_the_guest": 4}}}}, "DD-RSH-CAM": {"moments_and_shares": "Hirshfeld's and Voronoi's, in our DFT code", "by_charge": {"+5": {"is_settled": false, "nearest_atoms_Å": {"O": [1.89, 1.89, 1.92, 1.98, 2.0, 2.01]}, "largest_move_of_a_host_atom_Å": 1.08, "the_cell's_moment_μB": 0, "highest_filled_orbital": {"eV": -0.07, "percent_on_the_guest": 0}, "lowest_empty_orbital": {"eV": 6.05, "percent_on_the_guest": 33}}, "+4": {"is_settled": false, "nearest_atoms_Å": {"O": [1.92, 1.98, 1.99, 2.0, 2.01, 2.02]}, "largest_move_of_a_host_atom_Å": 0.82, "the_cell's_moment_μB": 1, "moment_on_the_guest_μB": 0.46, "highest_filled_orbital": {"eV": 3.03, "percent_on_the_guest": 37}, "lowest_empty_orbital": {"eV": 5.86, "percent_on_the_guest": 33}}, "+1": {"is_settled": false, "nearest_atoms_Å": {"O": [2.1, 2.12, 2.18, 2.19, 2.2, 2.3, 2.35, 2.56]}, "largest_move_of_a_host_atom_Å": 0.63, "the_cell's_moment_μB": 0, "highest_filled_orbital": {"eV": 3.36, "percent_on_the_guest": 39}, "lowest_empty_orbital": {"eV": 6.55, "percent_on_the_guest": 4}}}}}, "structure": {"host": {"relaxed_in": "r²SCAN", "relaxed_by": "our DFT code", "cell": {"a": 5.051, "b": 5.078, "c": 5.266, "beta": 90.03}, "sites": [["Hf", "2a", 0.2324, 0, 0.032], ["Zr", "2a", 0.234, 0.501, 0.4687], ["O", "2a", 0.0368, 0.2497, 0.7328], ["O", "2a", 0.0386, 0.7501, 0.7708], ["O", "2a", 0.428, 0.1385, 0.3663], ["O", "2a", 0.4337, 0.6431, 0.1328]], "starting_structure": "an ordered model of a disordered alloy, made by putting other elements into a structure from the Materials Project or the Crystallography Open Database and relaxing it with the learned potential PET-OMat"}, "defect_in_r²SCAN": {"supercell_vectors_Å": [[-0.005, 0.0, 10.532], [10.099, 0.0, 5.265], [-0.002, 10.155, 5.266]], "the_16_nearest_atoms_from_the_guest_by_charge_Å": {"+5, not settled": [["O", 1.16, -0.93, 1.18], ["O", -1.27, 0.8, 1.18], ["O", 1.27, 1.44, -0.08], ["O", -1.41, -1.4, -0.25], ["O", 1.01, -0.96, -1.44], ["O", -0.97, 0.93, -1.52], ["Zr", 0.02, -0.11, 2.91], ["Hf", 2.83, 0.01, -0.91], ["Hf", -2.83, 0.14, -0.93], ["Hf", -0.16, -2.81, -1.16], ["Hf", 0.18, 2.84, -1.29], ["O", 1.38, 1.45, -2.54], ["O", -0.99, -1.87, 2.52], ["Zr", 0.08, 0.1, -3.44], ["O", -0.95, -1.71, -2.84], ["O", 1.39, 1.4, 2.84]], "+4, not settled": [["O", 1.25, 1.47, 0.04], ["O", 1.33, -0.98, 1.12], ["O", -1.39, -1.42, -0.19], ["O", -1.49, 0.82, 1.07], ["O", 1.07, -0.96, -1.43], ["O", -0.98, 0.98, -1.5], ["Zr", 0.09, -0.05, 2.67], ["Hf", -2.82, 0.22, -0.79], ["Hf", 2.84, -0.03, -0.78], ["Hf", -0.13, -2.81, -1.11], ["Hf", 0.19, 2.86, -1.22], ["O", 1.38, 1.48, -2.45], ["O", -0.97, -1.82, 2.59], ["Zr", 0.1, 0.13, -3.37], ["O", -0.91, -1.71, -2.77], ["O", 1.51, 1.41, 2.98]], "+1, not settled": [["O", -1.22, 1.26, 1.13], ["O", 1.19, 1.34, -1.14], ["O", 1.2, -1.19, -1.39], ["O", -1.47, -1.52, -0.66], ["O", 1.43, -1.19, 1.21], ["O", -1.38, 0.95, -1.6], ["O", 1.34, 1.32, 1.45], ["O", -0.95, -1.5, 1.89], ["Zr", 0.17, -2.66, 0.21], ["Zr", 2.7, 0.05, -0.09], ["Hf", 0.09, 0.13, 2.72], ["Zr", -2.72, 0.19, 0.01], ["Zr", 0.1, 2.79, 0.31], ["Hf", 0.21, 0.13, -2.81], ["O", -0.88, -1.61, -3.3], ["O", -1.52, 3.54, -0.67]]}}}, "notes": {"on all the methods": ["Charges from +5 to +1 were calculated, in a supercell of 96 atoms whose images lie 10.5 Å apart. There, at one mean-value k-point, away from Γ, VASP relaxed 46 defect structures with PBEsol, and then, with r²SCAN, the best at each charge that the defect held. A relaxation stops, often at its first step in the second functional, once it is predicted to gain under 4 meV more in the first or 8 meV in the second (16 after its first step), and that gain is counted. One that runs out of steps may have up to 50 meV left. The size correction (after Kumagai and Oba) uses a static permittivity of 20 to 26 by axis.", "Only its likeliest places were calculated, so a lower one may have been missed.", "A guest that takes a host atom's site, and leaves that atom between the others, can count as this defect too, but the search often misses such forms. The values aren't compared with those of the two as separate defects, which may cost less.", "Only the nearest neighbours are listed, so longer bonds may be left out.", "Every value leaves out spin–orbit coupling, which in r²SCAN narrows the host's gap by 0.03 eV (1%). It is strong in the 5d shell of Ta, so any level or spin that involves that shell is less sure.", "The host was relaxed with its symmetry kept. On a coarser k-mesh that both codes took, VASP's gap with the supercell's PAW files differs from our DFT code's in HSE06 by −0.027 eV (−0.5%), and in DD-RSH-CAM by −0.045 eV (−0.7%). The conduction-band bottom is set by our DFT code's gap, so depths below it from VASP's cells would change by as much against VASP's own.", "DD-RSH-CAM's share of exact exchange comes from the electronic permittivity in r²SCAN, and wasn't made self-consistent. Fitted to the screening in the random-phase approximation on r²SCAN's bands, its inverse range is 1.51 Å⁻¹.", "The search can miss a lower structure. In the quickest 59 settled defects of a random sample, twelve further random starting structures at each charge that they held lowered the least energy at some Fermi level by over 0.1 eV in 8, in r²SCAN's first supercell, and by up to 1.3 eV (26% of that gap). This record's search had no such random structures.", "To scale any error here, 0.1 eV is 1.8% of this crystal's gap in HSE06. The tests and other runs of ours that the methods' notes cite mostly used earlier builds of the programs."], "on r²SCAN": ["The band edges are HSE06's, by our DFT code, 5.7 eV apart, with the top placed by VASP. Aligned by the mean electrostatic potential, HSE06's valence-band top lies 0.73 eV below r²SCAN's, and its conduction-band bottom 0.41 eV above r²SCAN's, whose gap is 4.57 eV with the supercell's settings. Unless it is said below, a deep level stays put while those edges move, so its depth changes by that edge's shift.", "The defect's levels aren't settled, since at a charge of +5 a rearrangement reached the far half of the cell. Started from the same rearrangement, the perfect supercell gains nothing that matters in PBEsol, so the rearrangement is the defect's own, and reaches too far for this cell.", "The study goes on without counting those runs of the defect, so none of the numbers below is settled. As the Fermi level rises through the gap, the defect's charge goes from +5 to +4, then +1, then 0. (+5/+4) lies 3.23 eV above the valence-band top and 2.47 eV below the conduction-band bottom. (+4/+1) lies 3.56 eV above the valence-band top and 2.15 eV below the conduction-band bottom. It takes more than one electron at once (negative U), and there the charge +3 lies 0.11 eV higher and +2 lies 0.09 eV higher. (+1/0) isn't settled: at a charge of 0, its electron might trap itself in so polar a crystal, and no distortion that would trap it was calculated. It isn't known whether the defect can turn negative.", "At a charge of +4, with one unpaired electron and 79% of the atoms' spin on one Ta and one Zr, it has 6 O at 1.92 to 2.04 Å, and 4 O atoms have moved 0.7 to 0.8 Å off their sites. At a charge of +1, it has 7 O at 2.09 to 2.37 Å. At a charge of +5, it has 6 O at 1.90 to 2.03 Å, and one Zr atom has moved 1.1 Å away from it.", "Formation energy, not settled: 2.61 eV with the Fermi level in mid-gap (−11.66 eV at the valence-band top and 7.91 eV or less at the conduction-band bottom), under the conditions of growth that favour the defect most, with a chemical potential, counted from the element at 0 K, of 0.00 eV for Ta, in equilibrium with elemental Ta. Where the energy is below zero, the defect would form until it had moved the Fermi level.", "At a charge of +4 the defect can capture a hole from the valence-band top, which frees 3.23 eV. Its luminescence isn't settled, since its levels aren't, so these numbers are only for information. The atoms then move, by 4.8 amu^½ Å in mass-weighted distance, and give 1.35 eV to phonons, so the emission peaks at 1.89 eV. Of that relaxation, 0.43 eV is the correction for the cell's size, mostly for the ions' polarisation beyond it. The motion and its forces are only those within the cell. By the forces that set off that motion, the phonons' mean energy is 61 meV, and so the Huang–Rhys factor is 22. That makes the band 0.67 eV wide at half its height in the cold, and 0.74 eV at 300 K. The two states' parabolas cross 0.66 eV up, which is the classical barrier to capture without light. Any error in HSE06's gap passes into these energies.", "At a charge of +5 at least one starting structure didn't settle, or moved atoms too far out for this cell, and is left out. Where Ta has a partly filled d or f shell, its levels are less sure, since r²SCAN misplaces such a shell. At a charge of +5 the correction for the cell's size is 2.3 eV. It takes the charge as a point, and hasn't been tested here at so high a charge, so what rests on that state is less sure than usual.", "These further numbers aren't settled. Another state at a charge of +5 isn't counted, since a rearrangement reached the far half of the cell. If it is counted, then by r²SCAN's own states, at +5, +4, +3, +2 and +1, (+5/+1) lies 1.93 eV below the conduction-band bottom. The formation energy in mid-gap is then 1.41 eV, under the conditions of growth that favour the defect most. With a calculated band mass of 1.9 free-electron masses, a hydrogen-like model would bind the electron at a charge of 0 by roughly 0.047 eV.", "The chemical potentials rest on energies at 0 K in r²SCAN, by our DFT code, of the elements, the host and any competing phases, each relaxed within its symmetry and searched for lower magnetic states in small cells. Those phases were picked from lists of known and predicted crystals by earlier calculations and learned potentials' estimates, so one may have been missed. Unmeasured cells that seem to be only the host with a little of the guest weren't counted."], "on HSE06": ["The defect's levels aren't settled, since at a charge of +5 a rearrangement reached the far half of the cell. Started from the same rearrangement, the perfect supercell gains nothing that matters in PBEsol, so the rearrangement is the defect's own, and reaches too far for this cell. The study goes on without counting those runs of the defect, so none of the numbers below is settled.", "Our DFT code then relaxed the perfect cell and seven of the defect's structures in HSE06, on the same lattice. The perfect cell's atoms moved by up to 0.02 Å, which gained 0.13 eV, and the defect's structures were given the same moves beforehand. The valence-band top and the gap of 5.74 eV are HSE06's by our DFT code for the crystal's own cell, whose atoms were relaxed likewise, but on a k-mesh and with its symmetry kept. That widened the gap by 0.03 eV.", "At each structure's end our DFT code searched for a lower electronic state, with the net spin free. The atoms were held in that search, so it can miss a state that is lower only once they have moved. For the states that count it found none more than 0.03 eV lower.", "As the Fermi level rises through the gap, the defect's charge goes from +5 to +4, then +1, then 0. (+5/+4) lies 3.30 eV above the valence-band top and 2.43 eV below the conduction-band bottom. (+4/+1) lies 3.63 eV above the valence-band top and 2.10 eV below the conduction-band bottom. It takes more than one electron at once (negative U), and there the charge +3 lies 0.23 eV higher and +2 lies 0.23 eV higher. (+1/0) isn't settled: at a charge of 0, its electron might trap itself in so polar a crystal, and no distortion that would trap it was calculated. It isn't known whether the defect can turn negative.", "Counting from the valence-band top, the study from r²SCAN's energies, in HSE06's gap of 5.71 eV on r²SCAN's structure, has (+5/+4) at 3.23 eV; (+4/+1) at 3.56 eV; (+1/0) not settled.", "At a charge of +4, with one unpaired electron and 71% of the atoms' spin on one Ta and one Zr, it has 6 O at 1.92 to 2.02 Å, and 4 O atoms have moved 0.6 to 0.8 Å off their sites. At a charge of +5, it has 6 O at 1.90 to 2.02 Å, and one Zr atom has moved 1.1 Å away from it. At a charge of +1, it has 7 O at 2.08 to 2.36 Å.", "The defect's own relaxation in HSE06 gained 0.06 eV at +5, 0.04 eV at +4, 0.03 eV at +3, 0.03 eV at +2 and 0.02 eV at +1.", "At a charge of +4 the defect can capture a hole from the valence-band top, which frees 3.30 eV. Its luminescence isn't settled, since its levels aren't, so these numbers are only for information. The atoms then move, by 4.6 amu^½ Å in mass-weighted distance, and give 1.37 eV to phonons, so the emission peaks at 1.93 eV. Of that relaxation, 0.44 eV is the correction for the cell's size, mostly for the ions' polarisation beyond it. The motion and its forces are only those within the cell. By the forces that set off that motion, the phonons' mean energy is 67 meV, and so the Huang–Rhys factor is 21. That makes the band 0.71 eV wide at half its height in the cold, and 0.77 eV at 300 K. The two states' parabolas cross 0.68 eV up, which is the classical barrier to capture without light. Any error in HSE06's gap passes into these energies.", "At a charge of +5 at least one starting structure didn't settle, or moved atoms too far out for this cell, and is left out. Where Ta has a partly filled d or f shell, its levels are less sure, since its starting structures and spins come from semilocal functionals, and a hybrid too can misplace such a shell. At a charge of +5 the correction for the cell's size is 1.6 eV. It takes the charge as a point, and hasn't been tested here at so high a charge, so what rests on that state is less sure than usual.", "These further numbers aren't settled. Another state at a charge of +5 isn't counted, since a rearrangement reached the far half of the cell before the hybrid's own relaxation. If it is counted, then by HSE06's own states, at +5, +4, +3, +2 and +1, (+5/+1) lies 1.89 eV below the conduction-band bottom."], "on DD-RSH-CAM": ["The defect's levels aren't settled, since at a charge of +5 a rearrangement reached the far half of the cell. Started from the same rearrangement, the perfect supercell gains nothing that matters in PBEsol, so the rearrangement is the defect's own, and reaches too far for this cell. The study goes on without counting those runs of the defect, so none of the numbers below is settled.", "Our DFT code then relaxed the perfect cell and seven of the defect's structures in DD-RSH-CAM, on the same lattice. The perfect cell's atoms moved by up to 0.06 Å, which gained 0.25 eV, and the defect's structures were given the same moves beforehand. The valence-band top and the gap of 6.72 eV are DD-RSH-CAM's by our DFT code for the crystal's own cell, whose atoms were relaxed likewise, but on a k-mesh and with its symmetry kept. That widened the gap by 0.06 eV. DD-RSH-CAM's share of exact exchange falls from 100% at short range to 20% at long range, which is the inverse of the crystal's electronic permittivity, and is half way between at 0.3 Å. Where a band edge is made of d levels whose shell isn't full, DD-RSH-CAM's gap can be far too wide: by 1 to 3 eV in the monoxides from MnO to NiO (Liu et al., 2020, J. Phys.: Condens. Matter 32, 015502). In our tests it is 0.7 eV too wide in TiO₂, whose shell is empty, and in LiCoO₂, whose cobalt has no moment, it is 6.5 eV where HSE06 gives 4.2.", "At each structure's end our DFT code searched for a lower electronic state, with the net spin free. The atoms were held in that search, so it can miss a state that is lower only once they have moved. For the states that count it found none more than 0.03 eV lower.", "As the Fermi level rises through the gap, the defect's charge goes from +5 to +4, then +1, then 0. (+5/+4) lies 3.96 eV above the valence-band top and 2.76 eV below the conduction-band bottom. (+4/+1) lies 4.35 eV above the valence-band top and 2.37 eV below the conduction-band bottom. It takes more than one electron at once (negative U), and there the charge +3 lies 0.39 eV higher and +2 lies 0.33 eV higher. (+1/0) isn't settled: at a charge of 0, its electron might trap itself in so polar a crystal, and no distortion that would trap it was calculated. It isn't known whether the defect can turn negative.", "Counting from the valence-band top, the study from r²SCAN's energies, in HSE06's gap of 5.7 eV, has (+5/+4) at 3.23 eV; (+4/+1) at 3.56 eV; (+1/0) not settled. That puts (+5/+4) 2.47 eV and (+4/+1) 2.15 eV below HSE06's conduction-band bottom.", "At a charge of +4, with one unpaired electron and 71% of the atoms' spin on one Ta and one Zr, it has 6 O at 1.92 to 2.02 Å, and one Zr atom has moved 0.8 Å away from it. At a charge of +5, it has 6 O at 1.89 to 2.01 Å, and one Zr atom has moved 1.1 Å away from it. At a charge of +1, it has 7 O at 2.10 to 2.35 Å.", "The defect's own relaxation in DD-RSH-CAM gained 0.24 eV at +5, 0.17 eV at +4, 0.11 eV at +3, 0.07 eV at +2 and 0.07 eV at +1.", "At a charge of +4 the defect can capture a hole from the valence-band top, which frees 3.96 eV. Its luminescence isn't settled, since its levels aren't, so these numbers are only for information. The atoms then move, by 4.5 amu^½ Å in mass-weighted distance, and give 1.49 eV to phonons, so the emission peaks at 2.47 eV. Of that relaxation, 0.47 eV is the correction for the cell's size, mostly for the ions' polarisation beyond it. The motion and its forces are only those within the cell. By the forces that set off that motion, the phonons' mean energy is 67 meV, and so the Huang–Rhys factor is 22. That makes the band 0.75 eV wide at half its height in the cold, and 0.80 eV at 300 K. The two states' parabolas cross 1.0 eV up, which is the classical barrier to capture without light. Any error in DD-RSH-CAM's gap passes into these energies.", "At a charge of +5 at least one starting structure didn't settle, or moved atoms too far out for this cell, and is left out. Where Ta has a partly filled d or f shell, its levels are less sure, since its starting structures and spins come from semilocal functionals, and a hybrid too can misplace such a shell. At a charge of +5 the correction for the cell's size is 1.6 eV. It takes the charge as a point, and hasn't been tested here at so high a charge, so what rests on that state is less sure than usual.", "These further numbers aren't settled. Another state at a charge of +5 isn't counted, since a rearrangement reached the far half of the cell before the hybrid's own relaxation. If it is counted, then by DD-RSH-CAM's own states, at +5, +4, +3, +2 and +1, (+5/+1) lies 2.19 eV below the conduction-band bottom."]}, "run_times": ["HSE06 single point, with a search for lower states, in our DFT code, 2 runs (96 to 97 atoms): 393 to 774 s each on 8 vCPUs (AMD EPYC, Intel Xeon).", "HSE06 relaxation, with a search for lower states, in our DFT code, 8 runs (96 to 97 atoms): 505 to 4,621 s each on 8 vCPUs (AMD EPYC, Intel Xeon).", "HSE06 band edges of the host in our DFT code (12 atoms): 17 s on 16 vCPUs (AMD EPYC).", "HSE06 relaxation of the host's own cell in our DFT code (12 atoms): 60 s on 8 vCPUs (Intel Xeon).", "HSE06 band edges of the host in our DFT code (12 atoms): 54 s on 8 vCPUs (Intel Xeon).", "DD-RSH-CAM single point, with a search for lower states, in our DFT code, 2 runs (96 to 97 atoms): 530 to 1,252 s each on 8 vCPUs (AMD EPYC).", "DD-RSH-CAM relaxation, with a search for lower states, in our DFT code, 8 runs (96 to 97 atoms): 1,147 to 5,389 s each on 8 vCPUs (AMD EPYC, Intel Xeon).", "DD-RSH-CAM band edges of the host in our DFT code (12 atoms): 31 s on 16 vCPUs (AMD EPYC).", "DD-RSH-CAM relaxation of the host's own cell in our DFT code (12 atoms): 119 s on 8 vCPUs (AMD EPYC).", "DD-RSH-CAM band edges of the host in our DFT code (12 atoms): 67 s on 8 vCPUs (AMD EPYC)."]}